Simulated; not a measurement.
{"formula": "LiMnPu2O8", "space_group": "Cmmm", "property": "magnetic ordering temperature, exchange couplings and magnons", "method": {"name": "r²SCAN linear response, with a classical Monte Carlo", "program": "The DFT code and UppASD 6.0.2", "known_error": "On insulators it came within a fifth of the measured ordering temperature for 10 of 16 in our first test, but within a quarter for only 3 of 11 in a second, where it gave 0.5 to 5 times the measured one."}, "notes": ["These values belong to the calculated collinear order, which may well not be the real one, and another order would have others.", "The spins are turned slightly, with all the electrons free to relax, and the energy is mapped on E = −Σ J e·e over pairs of unit vectors, so a positive J favours parallel spins.", "The response is on a k-mesh of 96 points, with 252 empty bands and a smearing of 0.05 eV.", "The response leaves out the U with which the crystal was relaxed.", "The Curie–Weiss temperature is much rougher than an ordering temperature, and can have the wrong sign where couplings compete.", "For Cr, Mn, Fe and Ni, r²SCAN's couplings are about 1.1 to 1.7 times too strong (judging by Alaei et al., arXiv:2504.15764). Classical spins order too low, which partly hides that in the temperature.", "An element's sites are numbered as they come in the structure.", "The remaining notes are on the crystal's structure and ground state.", "In our tests on oxides, the gap in r²SCAN with a U missed measured ones by 0.5 eV on average, and was about as often too wide as too narrow.", "r²SCAN+U can choose the wrong magnetic order, or give one to a crystal that really has none."], "caution": "The crystal's structure or ground state is in some doubt; see the notes after the results.", "values": {"curie_temperature_K": null}, "structure": {"cell": {"a": 6.447, "b": 6.437, "c": 6.945}, "sites": [["Li", "2a", 0, 0, 0], ["Mn", "2d", 0, 0, 0.5], ["Pu", "4l", 0, 0.5, 0.2459], ["O", "4i", 0, 0.3051, 0], ["O", "4j", 0, 0.2893, 0.5], ["O", "8o", 0.2058, 0, 0.2612]], "relaxed_in": "r²SCAN+U (U = 1.7 eV on Mn and 1 eV on Pu)", "starting_structure": "a calculated one from the Alexandria database"}, "ground_state": {"method": "r²SCAN+U", "program": "dft", "energy_above_hull_meV_per_atom": 200, "magnetic_order": "ferromagnetic", "kind_of_order_is_decided_in_this_method": false}, "notes_on_the_results": {"notes": ["Because of the f moments of Pu, none of the figures below is given as a value.", "In this calculation it is an insulator, with a gap of 0.32 eV. That is judged on a k-mesh, between whose points so narrow a gap may close. Its spins are Mn 3.77 and Pu 2.11 μB, with what they induce around them. The moments on O1 (0.14 μB) and O3 (0.13 μB) count as induced, and not as spins. Spin–orbit coupling is left out, and the functional describes the f moments of Pu badly, so what follows may be far from the truth.", "The chief couplings in meV, each with the first atom's number of such neighbours: Pu–Pu +64.8 (1 at 3.42 Å), +16.7 (1 at 3.53 Å), +0.5 (4 at 4.55 Å), −2.0 (2 at 6.44 Å), +0.2 (2 at 6.44 Å); Mn–Pu +23.6 (4 at 3.67 Å), +10.3 (4 at 3.67 Å); Mn–Mn −1.1 (2 at 4.55 Å), +0.7 (2 at 4.55 Å).", "All of one atom's couplings add up to: Mn +135, Pu +150 meV. The model fades them out between 7 and 14 Å, and each sum is of the faded ones, though the chief couplings are given whole.", "In the model this order is stable against every small turn, so no spiral, canting or other order lies lower.", "In a classical Monte Carlo (UppASD) it orders at 366 K, against 563 K in mean field. The Curie–Weiss temperature is +481 K for these classical spins.", "Magnons, by UppASD's linear spin-wave theory without anisotropy: their band is 225 meV wide, and the stiffness D of ħω = Dq² is 209 meV Å², the geometric mean of three principal values that run from 110 to 370. That is an exchange stiffness A of 4.6 pJ/m.", "With the same couplings, quantum spins that all had one S would have mean-field and Curie–Weiss temperatures (S + 1)/S times as large as these classical ones. But the model's moments differ in size, and if the real spins do too, no such factor holds.", "The remaining notes are on the crystal's structure and ground state.", "The ground state's moments on plutonium are the spins alone, without the orbital moments that spin–orbit coupling brings. The real moments on plutonium, and their order, may be quite different, or they may vanish.", "A distortion to a lower symmetry strains the crystal by up to 0.9% and shifts atoms by up to 0.08 Å, which is averaged out in the structure that is given."]}, "run_times": {"this_property": ["r²SCAN single point (24 atoms, 48 k-points, spin-polarised, light settings): 17 s on 16 vCPUs (Intel Xeon).", "r²SCAN single point with exchange couplings (24 atoms, 96 k-points, spin-polarised): 28 min on 16 vCPUs (Intel Xeon).", "UppASD, classical Heisenberg Monte Carlo temperature scan with the model's ground state and spin waves (6 spins and 680 couplings per cell, supercells of some thousands of spins): 30 s on 16 vCPUs (AMD EPYC).", "Together these used 7.8 vCPU-hours."]}}